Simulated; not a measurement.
{"material": "amorphous Si₄₉Al₃₉Mg₁₂ oxide", "family": "silicate, aluminate and oxynitride glasses", "design": {"Al": 39, "Mg": 12, "Sr": 0, "La": 0, "Y": 0, "Sc": 0, "Ta": 0, "Ti": 0, "nitrogen": 0}, "nominal_atomic_percent": {"Si": 18.25, "Al": 14.53, "Mg": 4.47, "O": 62.76}, "method": "A learned potential (a NEP fitted to r²SCAN) cooled 16 melts of about 400 atoms from 3738 K at 7 K/ps in LAMMPS. Anions were kept from pairing in the melts, and any percentage of N in the name is of the anions. The densities and neighbours are the potential's, at 300 K, over the 16 that stayed amorphous. The mean coordination counts the anions around a cation, which lie within 2.4 Å of Al, 2.7 Å of Mg and 2.1 Å of Si. The neighbours are counted in the same way. The rest are means over small cells, which the potential quenched faster. r²SCAN in the DFT code relaxed the atoms without spin, in a cell whose volume the potential had set, and HSE06 was run on the result. A gap lies between a cell's highest filled and lowest empty levels at Γ, so tail and defect states count. The formation energy is from the elements' crystals and O₂ and N₂ molecules, with no correction. The quench is many orders of magnitude faster than any real melt's, and the glass has no hydrogen or pores, so a deposited film may be denser or lighter. This composition may crystallise or unmix when it is really melted.", "check_against_measurements": {"summary": "This method's density was compared with 56 measurements on bulk silicate, aluminate and oxynitride glasses, of which 23 were new after the potential's last refit. It was 4% low on average and 11% low at worst, in the only glass with Ta, and a change between two glasses was off by 3.7% (root mean square). Only one glass had Ti, and every one with nitrogen also had Mg, Sr, Sc, Y or La. The number density is the same quantity over the known mean mass, so it has the same errors. No deposited film was compared, and nor was any gap, formation energy or coordination number.", "properties": {"density": {"bar": "met", "least_change_taken_as_resolved": "8%"}, "number density": {"bar": "met", "least_change_taken_as_resolved": "8%"}}}, "density_g_per_cm3": {"mean": 2.492, "standard_error": 0.009}, "atoms_per_nm3": {"mean": 74.387, "standard_error": 0.275}, "mean_coordination": {"mean": 4.181, "standard_error": 0.008}, "formation_energy_ev_per_atom": {"mean": -2.978, "standard_error": 0.009}, "r2scan_gap_ev": {"mean": 4.502, "standard_error": 0.087}, "hse06_gap_ev": {"mean": 5.615, "standard_error": 0.084}, "each_glass_density_g_per_cm3": [2.45, 2.482, 2.475, 2.514, 2.541, 2.475, 2.546, 2.511, 2.438, 2.47, 2.518, 2.455, 2.493, 2.547, 2.439, 2.512], "neighbours": {"Al": {"O": {"number": 4.203, "distance_angstrom": 1.797}}, "Mg": {"O": {"number": 4.836, "distance_angstrom": 2.111}}, "Si": {"O": {"number": 4.003, "distance_angstrom": 1.63}}}, "small_cells": {"asked": 6, "relaxed": 6, "with_hse06": 6, "whose_relaxation_ended_early": 0, "with_crystalline_order": 0}, "run_times": ["a learned potential's quench at 7 K/ps in LAMMPS, 4 melts to a run, 4 runs (400 atoms): 3,449 to 3,938 s each on 4 vCPUs (AMD EPYC, Intel Xeon).", "a learned potential's quench of 6 small cells in LAMMPS (81 atoms): 231 s on 4 vCPUs (AMD EPYC).", "r²SCAN relaxation, 6 runs (81 to 83 atoms): 34 to 61 s each on 16 vCPUs (Intel Xeon).", "r²SCAN single point, 6 runs (81 to 83 atoms): 4 to 12 s each on 16 vCPUs (AMD EPYC, Intel Xeon).", "HSE06 single point, 6 runs (81 to 83 atoms): 19 to 43 s each on 16 vCPUs (Intel Xeon)."]}